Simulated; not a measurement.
{"formula": "C8H12N2O6", "space_group": "P2_1", "property": "refractive index and optical absorption", "method": {"name": "r²SCAN+rVV10 by independent particles, moved to HSE06's gap, without excitons, local fields, phonons or spin–orbit coupling", "program": "dft", "known_error": "In our tests on 54 crystals with direct gaps over 1.2 eV, it missed the refractive index measured below the gap by 3% on average, while Abbe numbers were about a quarter too high, and absorption near the edge was often only half the measured."}, "notes": ["Local fields would lower the index and the absorption most for light polarised perpendicular to its chains.", "Coordinates of k are in the reciprocal axes of the conventional cell.", "The remaining notes are on the crystal's structure and ground state.", "The gap in r²SCAN+rVV10 is typically 20 to 30% too narrow, by our tests."], "values": {"refractive_index_at_long_wavelengths": 1.61, "electronic_permittivity": 2.59, "refractive_index_at_589_nm": 1.63, "refractive_index_at_589_nm_by_polarisation": {"along b": 1.51, "at 17° from a": 1.67, "at 32° from c": 1.69}, "birefringence_at_long_wavelengths": 0.175, "birefringence_at_589_nm": 0.185, "abbe_number": 51, "onset_of_direct_absorption_at_1_per_μm_eV": 5.97, "onset_above_band_gap_eV": 0.08, "onset_of_direct_absorption_at_10_per_μm_eV": 6.3, "direct_absorption_at_589_nm_per_μm": 0, "efficiency_of_an_ideal_solar_cell_0.5_μm_thick_by_direct_absorption_percent": 0.0}, "structure": {"cell": {"a": 7.595, "b": 7.097, "c": 9.305, "beta": 105.01}, "sites": [["C", "2a", -0.0003, 0, 0.2736], ["C", "2a", 0.0923, 0.1837, 0.2471], ["C", "2a", 0.1724, 0.5441, 0.6744], ["C", "2a", 0.2523, 0.0464, 0.6868], ["C", "2a", 0.2636, 0.6139, 0.2525], ["C", "2a", 0.2704, 0.1469, 0.2053], ["C", "2a", 0.429, 0.5689, 0.3435], ["C", "2a", 0.4655, 0.6239, 0.1196], ["H", "2a", 0.0418, 0.3273, 0.0623], ["H", "2a", 0.1762, 0.3788, 0.8851], ["H", "2a", 0.0943, 0.9227, 0.3632], ["H", "2a", 0.1243, 0.264, 0.3517], ["H", "2a", 0.1324, 0.6257, 0.2748], ["H", "2a", 0.1912, 0.1619, 0.6137], ["H", "2a", 0.1919, 0.6836, 0.0196], ["H", "2a", 0.1928, 0.039, 0.781], ["H", "2a", 0.228, 0.914, 0.6255], ["H", "2a", 0.483, 0.536, 0.7283], ["H", "2a", 0.4704, 0.5366, 0.4604], ["H", "2a", 0.4726, 0.1412, 0.9719], ["O", "2a", 0.0268, 0.7882, 0.8672], ["O", "2a", 0.0438, 0.3903, 0.8577], ["O", "2a", 0.1549, 0.6146, 0.5502], ["O", "2a", 0.2908, 0.2054, 0.0867], ["O", "2a", 0.3217, 0.5012, 0.7696], ["O", "2a", 0.3913, 0.054, 0.304], ["N", "2a", 0.2902, 0.6476, 0.1145], ["N", "2a", 0.4477, 0.0763, 0.7418]], "relaxed_in": "r²SCAN+rVV10", "starting_structure": "a measured one from the Crystallography Open Database"}, "ground_state": {"method": "r²SCAN+rVV10", "program": "dft", "energy_above_hull_meV_per_atom": 194, "magnetic_order": "none"}, "notes_on_the_results": {"notes": ["Every transition is moved up by 1.26 eV, which makes the least direct gap 5.93 eV, as in HSE06. The band gap in HSE06 is 5.90 eV, and without phonons nothing is absorbed between the two.", "The transition across r²SCAN+rVV10's least direct gap, at the zone-boundary point k = (0.5, 0, 0), is weak: its Kane energy 2|p|²/m is 0.02 eV, as a mean over polarisations. The first transition at that point whose mean Kane energy is 1 eV or more lies 0.40 eV higher.", "Some polarisation reaches 1 per μm at 5.96 eV, and at 6.10 eV all of them do, a spread of 0.15 eV. The first polarisation lies at 49° from a and the last along b, 90° apart.", "Up to 13 eV, the mean ε₂, smoothed by 0.1 eV, has peaks of 1.5 at 6.9 eV, 1.8 at 7.3 eV, 2.8 at 8.4 eV and 1.5 at 10.8 eV.", "The onsets share the error of HSE06's gap. In our tests on crystals other than halides to which it gave 4 to 6 eV, HSE06 missed 14 measured band gaps by 0.4 eV on average, nearly always too narrow, and 28 edges of absorption by as much, either way.", "The remaining notes are on the crystal's structure and ground state.", "Its volume ends 8% smaller and its cell's b ends 6% shorter than in the measured structure from which it began. The calculation leaves out thermal and zero-point expansion."]}, "run_times": {"this_property": ["HSE06 single point with band energies (56 atoms, 12 k-points, bands at 6 k-points): 70 s on 16 vCPUs (AMD EPYC).", "r²SCAN+rVV10 single point with independent-particle optics (56 atoms, 36 k-points, 18-point k-mesh for the optics, 215 bands, k·p interpolation between the k-points): 39 s on 16 vCPUs (AMD EPYC).", "r²SCAN+rVV10 single point with independent-particle optics (56 atoms, 36 k-points, 1 k-point for the optics, 87 empty bands): 32 s on 16 vCPUs (AMD EPYC).", "Together these used 38 vCPU-minutes."]}}